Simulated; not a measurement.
{"formula": "La2MgPd3Si4", "space_group": "P-4m2", "property": "orbital make-up of the electronic states", "method": {"name": "r²SCAN, with Löwdin's projections of the states", "program": "our DFT code", "known_error": "In our tests on 61 crystals, our DFT code and VASP agreed within 0.05 eV on a centre and 1 point on a share nine times in ten, but another choice of orbitals often changes a share by 10 to 60% of itself, and typically moves a centre by 0.1 eV, or by 0.3 for an early metal's d and 0.7 for a metal's p."}, "notes": ["Our DFT code projects the states on free atoms' orbitals, made orthogonal by Löwdin's method, and our own script averages over energy, so counts and shares are approximate.", "A shell's centre is the mean energy of the middle 80% of its filled states, over all its element's atoms, and its marks are the means around their 10% and 90% points. Its count includes its share of the bonds, so a formally empty shell has one too.", "Energies are from the Fermi level, and states are counted down to −12 eV, or −17 for La 5d and Si 3p. A shell may have gaps between its marks, so its centre is a mean and needn't be a level. Weight in a distant band can pull a mark far out, and the centre too.", "Densities of states are of both spins, and are converged to about 5%, except beside narrow peaks and in dips. Those at the Fermi level are averaged over about 0.1 eV, so beside a steep edge they take in its tail.", "The rest of the states lies in shells that aren't named, such as most elements' outer s, or in no orbital, as between the atoms. Most metals' empty p shells aren't projected on, so their neighbours' counts and shares take in part of that weight.", "The d shell of La is wide enough to take in part of the neighbours' states, so its weight in the filled states and at the Fermi level can be too high.", "The f shell of La is empty in the free atom, so its count is mixed in from other states, and its weight in the filled states and at the Fermi level depends much on the projection."], "values": {"filled_shells": {"La 5d": {"electrons_per_atom": 2.3, "centre_eV": -2.52, "lower_mark_eV": -7.5, "upper_mark_eV": -0.4}, "La 4f": {"electrons_per_atom": 0.2, "centre_eV": -1.8, "lower_mark_eV": -5.5, "upper_mark_eV": -0.2}, "Pd 4d": {"electrons_per_atom": 9.2, "centre_eV": -3.92, "lower_mark_eV": -5.7, "upper_mark_eV": -2.1}, "Si 3p": {"electrons_per_atom": 3.0, "centre_eV": -2.91, "lower_mark_eV": -6.3, "upper_mark_eV": -0.6}}, "states_at_the_fermi_level_per_eV_per_atom": 0.35, "mean_states_per_eV_per_atom_in_ranges_from_the_fermi_level": {"−1.5 to 0 eV": 0.58, "−0.3 to 0 eV": 0.37, "0 to 0.3 eV": 0.34, "0 to 1.5 eV": 0.3}, "shares_at_the_fermi_level_percent": {"Si 3p": 40, "La 5d": 28, "Pd 4d": 16, "La 4f": 5, "the rest": 12}, "states_at_the_fermi_level_per_eV_per_atom_of_its_element": {"La 5d": 0.48, "La 4f": 0.082, "Pd 4d": 0.18, "Si 3p": 0.35}}, "structure": {"cell": {"a": 4.267, "c": 10.43}, "sites": [["La", "2g", 0, 0.5, 0.2599], ["Mg", "1a", 0, 0, 0], ["Pd", "1b", 0.5, 0.5, 0], ["Pd", "2g", 0, 0.5, 0.6146], ["Si", "1c", 0.5, 0.5, 0.5], ["Si", "1d", 0, 0, 0.5], ["Si", "2g", 0, 0.5, 0.8529]], "relaxed_in": "r²SCAN", "starting_structure": "a calculated one from the Alexandria database"}, "ground_state": {"method": "r²SCAN", "program": "our DFT code", "energy_above_hull_meV_per_atom": 37, "magnetic_order": "none"}, "notes_on_the_results": {"notes": ["Within 1.5 eV of the Fermi level the density of states, per eV and atom and averaged over about 0.1 eV, is highest (0.80) at −1.25 eV. Within 1.5 eV of the Fermi level it is lowest (0.18) at +1.25 eV."]}, "run_times": {"this_property": ["Our DFT code, r²SCAN single point with density of states (10 atoms, 256 k-points, 1,575-point k-mesh for the density of states): 27 s on 16 vCPUs (AMD EPYC)."]}}